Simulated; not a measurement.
{"formula": "ZrPt9Sb2", "space_group": "P4/mmm", "property": "relaxed structure and formation energy", "method": {"name": "r²SCAN", "program": "our DFT code", "known_error": "On alloys and other crystals with few anions or none in our tests, it missed measured formation enthalpies by 0.05 eV per atom and volumes by 1.5% on average. Its competing phases and elements may have used any of our builds. Put on one zero, their energies agreed within 0.13 meV per atom in nine of ten, but about one magnetic run in fifty ended in another state."}, "notes": ["A learned potential took the relaxation's first steps, and DFT finished it. No distortion of lower symmetry was looked for, except any that an order of spins or orbitals brings, so the crystal may be unstable against one.", "The values with spin–orbit coupling rest on a further run, with no atom moved. All the others leave it out. In our tests on six compounds, our DFT code and VASP differed by 0.01 eV per atom on average in the coupling's effect on the formation energy.", "The hull is built from a list of measured and predicted phases of these elements, in the same method. Most of those were relaxed by a learned potential and then loosely by DFT, which in a few left the potential's cell as it was.", "In our tests the cohesive energies of 22 transition metals missed by 0.4 eV per atom on average, and a compound carries its elements' errors in proportion.", "The states at the Fermi level are averaged over about 0.1 eV.", "A label such as Pt1 counts that element's sites, in the structure's order.", "The formation energy is relative to ω-Zr (lower in r²SCAN than its usual form), fcc Pt and rhombohedral Sb.", "Our list of phases has no other structure of this formula, so none was compared."], "values": {"formation_energy_eV_per_atom": -0.454, "energy_above_hull_meV_per_atom": 102, "cohesive_energy_eV_per_atom": 5.61, "band_gap_eV": 0.0, "states_at_fermi_level_per_eV_per_atom": 0.57, "unenhanced_sommerfeld_coefficient_mJ_per_K2_per_mol_of_atoms": 1.34, "density_g_per_cm3": 17.2, "volume_Å3_per_atom": 16.82, "magnetic_order": "none", "formation_energy_with_spin_orbit_eV_per_atom": -0.411, "band_gap_with_spin_orbit_eV": 0.0, "states_at_fermi_level_with_spin_orbit_per_eV_per_atom": 0.55, "dimensions_of_bonding": 3, "is_polar": false, "nearest_neighbours_Å": {"Pt–Pt": 2.8, "Zr–Pt": 2.8, "Pt–Sb": 2.81}, "neighbours": {"Zr": "12 Pt at 2.80 Å [cuboctahedron]", "Pt1": "4 Zr at 2.80 Å and 8 Pt at 2.80 Å [cuboctahedron]", "Pt2": "8 Pt (4 at 2.80 and 4 at 3.16 Å) and 4 Sb at 2.81 Å [cuboctahedron]", "Pt3": "8 Pt (4 at 2.81 and 4 at 3.16 Å) and 4 Sb at 2.84 Å [cuboctahedron]", "Pt4": "8 Pt (6 at 2.80 and 2 at 2.81 Å), 2 Zr at 2.80 Å and 2 Sb at 3.16 Å [cuboctahedron]", "Sb": "12 Pt (4 at 2.81, 4 at 2.84 and 4 at 3.16 Å) [cuboctahedron]"}, "shortest_distances_of_other_pairs_Å": {"Zr–Zr": 3.96, "Sb–Sb": 3.96}, "lowest_mixture_of_other_formulas": [{"formula": "Pt5Sb2", "space_group": "Cmcm", "share_of_atoms": 0.583, "formation_energy_eV_per_atom": -0.302, "structure_is_by_analogy": true}, {"formula": "ZrPt3", "space_group": "P6_3/mmc", "share_of_atoms": 0.267, "formation_energy_eV_per_atom": -1.119, "structure_is_from": "the Materials Project"}, {"formula": "ZrPt8", "space_group": "I4/mmm", "share_of_atoms": 0.15, "formation_energy_eV_per_atom": -0.544, "structure_is_from": "the Materials Project"}], "energy_above_that_mixture_meV_per_atom": 102}, "structure": {"cell": {"a": 3.957, "c": 12.891}, "sites": [["Zr", "1a", 0, 0, 0], ["Pt", "1c", 0.5, 0.5, 0], ["Pt", "2e", 0, 0.5, 0.5], ["Pt", "2h", 0.5, 0.5, 0.3087], ["Pt", "4i", 0, 0.5, 0.1542], ["Sb", "2g", 0, 0, 0.3451]], "relaxed_in": "r²SCAN", "before_relaxation": {"source": "a calculated one from the Alexandria database", "space_group": "P4/mmm", "cell": {"a": 4.042, "c": 12.503}, "sites": [["Zr", "1a", 0, 0, 0], ["Pt", "1c", 0.5, 0.5, 0], ["Pt", "2e", 0, 0.5, 0.5], ["Pt", "2h", 0.5, 0.5, 0.3242], ["Pt", "4i", 0, 0.5, 0.1593], ["Sb", "2g", 0, 0, 0.3366]]}}, "notes_on_the_results": {"notes": ["No lower state came from starting with parallel spins."]}, "run_times": {"relaxation_and_ground_state": ["The learned potential PET-MAD, first guess at the structure, which DFT may not use (12 atoms): 12 s on 4 vCPUs (AMD EPYC).", "Our DFT code, r²SCAN single point, 5 runs (12 atoms): from 6 s (243 k-points, light settings) to 23 s (243 k-points, spin-polarised, light settings) on 4 vCPUs, summing to 63 s.", "Our DFT code, r²SCAN relaxation (12 atoms, 243 k-points, 11 steps): 12 s on 16 vCPUs (AMD EPYC).", "Our DFT code, r²SCAN single point with band energies (12 atoms, 200 k-points, bands at 130 k-points): 15 s on 16 vCPUs (Intel Xeon).", "Our DFT code, r²SCAN single point with density of states (12 atoms, 128 k-points, 1,024-point k-mesh for the density of states): 14 s on 16 vCPUs (Intel Xeon).", "Our DFT code, r²SCAN+SOC single point with density of states (12 atoms, 128 k-points, 1,024-point k-mesh for the density of states): 64 s on 16 vCPUs (Intel Xeon).", "Together these used 33 vCPU-minutes."]}}